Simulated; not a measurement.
{"formula": "Mn23B2C4", "space_group": "Imm2", "property": "relaxed structure and formation energy", "method": {"name": "r²SCAN", "program": "dft", "known_error": "On magnetic metals in our tests, it missed measured formation enthalpies by 0.08 eV per atom and volumes by 2% on average. Its competing phases and elements may have used any of our builds. Put on one zero, their energies agreed within 0.13 meV per atom in nine of ten, but about one magnetic run in fifty ended in another state."}, "notes": ["A learned potential took the relaxation's first steps, and DFT finished it. No distortion of lower symmetry was looked for, except any that an order of spins or orbitals brings, so the crystal may be unstable against one.", "The hull is built from a list of measured and predicted phases of these elements, in the same method. Most of those were relaxed by a learned potential and then loosely by DFT, which in a few left the potential's cell as it was.", "In our tests the cohesive energies of 22 transition metals missed by 0.4 eV per atom on average, and a compound carries its elements' errors in proportion.", "The states at the Fermi level are averaged over about 0.1 eV.", "A label such as Mn1 counts that element's sites, in the structure's order.", "Our list of phases has no other structure of this formula, so none was compared.", "r²SCAN can give a metal moments that are too large, or that the real one lacks, and can choose the wrong order.", "r²SCAN's large moments on Mn made several metals' volumes over 5% too large in our tests."], "caution": "Some of these results are doubtful; see the notes after them.", "structure": {"cell": {"a": 7.639, "b": 10.823, "c": 7.556}, "sites": [["Mn", "2a", 0, 0, 0], ["Mn", "2a", 0, 0, 0.3098], ["Mn", "2a", 0, 0, 0.6476], ["Mn", "4c", 0.3344, 0, 0.6743], ["Mn", "4d", 0, 0.2451, 0.1646], ["Mn", "4d", 0, 0.3824, 0.9049], ["Mn", "4d", 0, 0.383, 0.4285], ["Mn", "8e", 0.169, 0.1735, 0.4929], ["Mn", "8e", 0.17, 0.1687, 0.8312], ["Mn", "8e", 0.2294, 0.3825, 0.6631], ["B", "4c", 0.2702, 0, 0.39], ["C", "4c", 0.2801, 0, 0.9534], ["C", "4d", 0, 0.2807, 0.6658]], "relaxed_in": "r²SCAN", "before_relaxation": {"source": "a calculated one from the Materials Project", "space_group": "Imm2", "cell": {"a": 7.365, "b": 10.46, "c": 7.366}, "sites": [["Mn", "2a", 0, 0, 0], ["Mn", "2a", 0, 0, 0.3186], ["Mn", "2a", 0, 0, 0.6521], ["Mn", "4c", 0.3407, 0, 0.672], ["Mn", "4d", 0, 0.25, 0.17], ["Mn", "4d", 0, 0.3793, 0.9049], ["Mn", "4d", 0, 0.3828, 0.4314], ["Mn", "8e", 0.1673, 0.1738, 0.4965], ["Mn", "8e", 0.1688, 0.1681, 0.8333], ["Mn", "8e", 0.2367, 0.3814, 0.6651], ["B", "4c", 0.2727, 0, 0.3961], ["C", "4c", 0.2756, 0, 0.9442], ["C", "4d", 0, 0.2773, 0.6687]]}}, "values": {"formation_energy_eV_per_atom": -0.039, "energy_above_hull_meV_per_atom": 78, "cohesive_energy_eV_per_atom": 4.08, "band_gap_eV": 0.0, "states_at_fermi_level_per_eV_per_atom": 0.6, "unenhanced_sommerfeld_coefficient_mJ_per_K2_per_mol_of_atoms": 1.42, "density_g_per_cm3": 7.09, "volume_Å3_per_atom": 10.77, "magnetic_order": "ferrimagnetic", "kind_of_order_is_decided_in_this_method": false, "net_moment_μB_per_formula_unit": 0.45, "dimensions_of_bonding": 3, "is_polar": true, "nearest_neighbours_Å": {"Mn–C": 2.03, "Mn–B": 2.13, "Mn–Mn": 2.34}, "neighbours": {"Mn1 and Mn9": "2 C at 2.17 to 2.21 Å and 12 Mn at 2.34 to 2.97 Å", "Mn2": "2 B at 2.15 Å and 12 Mn at 2.34 to 2.87 Å", "Mn3": "12 Mn at 2.55 to 2.66 Å and 2 B at 2.84 Å", "Mn4 and Mn8": "1 C at 2.15 to 2.17 Å, 1 B at 2.17 to 2.20 Å and 12 Mn at 2.43 to 3.04 Å", "Mn5": "16 Mn (4 at 2.46 to 2.49 and 12 at 2.87 to 3.04 Å)", "Mn6": "1 C at 2.12 Å, 2 B at 2.17 Å and 10 Mn at 2.46 to 2.71 Å", "Mn7": "3 C at 2.11 Å and 10 Mn at 2.49 to 2.68 Å", "Mn10": "2 C at 2.03 and 2.07 Å, 1 B at 2.13 Å and 10 Mn at 2.49 to 2.72 Å", "B": "9 Mn (8 at 2.13 to 2.20 and 1 at 2.84 Å)", "C1 and C2": "8 Mn at 2.03 to 2.21 Å [CMn₈ square antiprism]"}, "lowest_mixture_of_other_formulas": [{"formula": "Mn4C", "space_group": "Pm-3m", "share_of_atoms": 0.69, "formation_energy_eV_per_atom": -0.076, "structure_is_from": "our own calculations"}, {"formula": "Mn", "share_of_atoms": 0.172}, {"formula": "MnB", "space_group": "Pnma", "share_of_atoms": 0.138, "formation_energy_eV_per_atom": -0.468, "structure_is_from": "the Materials Project"}], "energy_above_that_mixture_meV_per_atom": 78}, "notes_on_the_results": {"notes": ["Through their 1 to 3 C, Mn1, Mn4 and Mn6 to Mn10 each share edges with 0 to 3 Mn, and corners with 7 to 15 Mn (Mn–C–Mn 70 to 146°). That count leaves out B.", "The formation energy is relative to antiferromagnetic δ-Mn (lower in r²SCAN than its usual form), α-rhombohedral B and graphite.", "The magnetic order is undecided, since the lowest states are too close to rank with confidence.", "In its magnetic order, a distortion strains the crystal by up to 0.3% and shifts atoms by up to 0.09 Å, which is averaged out in the structure that is given."]}, "run_times": {"relaxation_and_ground_state": ["The learned potential PET-OMat, first guess at the structure, which DFT may not use (29 atoms): 11 s on 4 vCPUs (AMD EPYC).", "r²SCAN single point, with its SCF unconverged (29 atoms, 48 k-points, spin-polarised): 13 min on 4 vCPUs (Intel Xeon 6975P-C).", "r²SCAN single point (29 atoms, 48 k-points, spin-polarised): 15 min on 16 vCPUs (Intel Xeon).", "r²SCAN relaxation, 6 runs (spin-polarised): from 9 s (29 atoms, 5×5×5 k-mesh, 9 steps) to 19 s (29 atoms, 5×5×5 k-mesh, 10 steps) on one H100 GPU, summing to 68 s.", "r²SCAN relaxation, 4 runs (spin-polarised): from 2.5 min (29 atoms, 5×5×5 k-mesh, 9 steps) to 24 min (58 atoms, 72 k-points, 9 steps) on 16 vCPUs (Intel Xeon), summing to 42 min.", "r²SCAN single point, 57 runs (spin-polarised): from 85 s (29 atoms, 5×5×5 k-mesh, light settings) to 24 min (29 atoms, 144 k-points, light settings) on 4 vCPUs, summing to 5.5 h.", "r²SCAN single point, 38 runs (spin-polarised): from 16 s (29 atoms, 5×5×5 k-mesh, light settings) to 6.6 min (29 atoms, 144 k-points, light settings) on 16 vCPUs, summing to 74 min.", "r²SCAN single point, 9 runs (spin-polarised): from 5 s to 22 s (both of those: 58 atoms, 72 k-points, light settings) on one H100 GPU, summing to 83 s.", "r²SCAN single point with band energies (29 atoms, 300 k-points, bands at 226 k-points, spin-polarised): 12 s on one H100 GPU.", "Together these used 58 vCPU-hours and 2.7 min of an H100."]}}